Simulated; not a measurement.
{"formula": "HgAl2S4", "space_group": "Fd-3m", "property": "refractive index and optical absorption", "method": {"name": "r²SCAN by independent particles, moved to HSE06's gap, without excitons, local fields, phonons or spin–orbit coupling", "program": "dft", "known_error": "In our tests on 54 crystals with direct gaps over 1.2 eV, it missed the refractive index measured below the gap by 3% on average, while Abbe numbers were about a quarter too high, and absorption near the edge was often only half the measured."}, "notes": ["The onsets share the error of HSE06's gap. In our tests on 150 semiconductors to which it gave 1 to 4 eV, HSE06 missed the measured gap by 0.3 eV on average, and was up to about 1 eV too narrow in ionic ones.", "The remaining notes are on the crystal's structure and ground state.", "A real form can lie above another if it is made at high pressure or temperature. DFT can also misrank two forms, as r²SCAN puts rutile above anatase, and hcp Co above bcc.", "The gap in r²SCAN is typically 20 to 30% too narrow, by our tests."], "caution": "Some of these results are doubtful; see the notes after them.", "values": {"refractive_index_at_long_wavelengths": 2.53, "electronic_permittivity": 6.41, "refractive_index_at_589_nm": 2.71, "abbe_number": null, "onset_of_direct_absorption_at_1_per_μm_eV": 2.4, "onset_above_band_gap_eV": 0.03, "onset_of_direct_absorption_at_10_per_μm_eV": 3.44, "direct_absorption_at_589_nm_per_μm": 0, "efficiency_of_an_ideal_solar_cell_0.5_μm_thick_by_direct_absorption_percent": 13.9}, "structure": {"origin_choice": 2, "cell": {"a": 10.318}, "sites": [["Hg", "8a", 0.125, 0.125, 0.125], ["Al", "16d", 0.5, 0.5, 0.5], ["S", "32e", 0.265, 0.265, 0.265]], "relaxed_in": "r²SCAN", "starting_structure": "a calculated one from the Materials Project"}, "ground_state": {"method": "r²SCAN", "program": "dft", "energy_above_hull_meV_per_atom": 19, "magnetic_order": "none"}, "notes_on_the_results": {"notes": ["Every transition is moved up by 0.62 eV, which makes the least direct gap 2.37 eV, as in HSE06. That is also its band gap.", "The transition across r²SCAN's least direct gap, at Γ, is allowed: its Kane energy 2|p|²/m is 8.52 eV, as a mean over polarisations. That is summed over the 3 transitions within about 0.03 eV of the lowest.", "Up to 9 eV, the mean ε₂, smoothed, has peaks of 6.1 at 5.1 eV and 13 at 7.4 eV.", "The index rises by 0.1793 from 656 to 486 nm, for an Abbe number of 9.5, which doesn't count, since the crystal absorbs at or near those wavelengths.", "Sunlight (AM1.5G) offers 7.9 mA/cm² above the band gap of 2.37 eV, of which a film 500 nm thick on a mirror, with no reflection at its front, absorbs 7.3. With only the radiative loss of a perfect absorber with that gap, a film's efficiency would be 13.9%.", "The remaining notes are on the crystal's structure and ground state.", "The crystal lies 19 meV per atom above another structure of this formula, a measured one (COD 1537365) in space group I-4."]}, "run_times": {"this_property": ["HSE06 single point with band energies (14 atoms, 4×4×4 k-mesh, bands at 1 k-point): 23 s on 16 vCPUs (AMD EPYC).", "r²SCAN single point with independent-particle optics, 2 runs (14 atoms, 4×4×4 k-mesh): 10 s (1 k-point for the optics, 23 empty bands) and 46 s (54 empty bands) on 4 vCPUs (AMD EPYC).", "Together these used 9.9 vCPU-minutes."]}}